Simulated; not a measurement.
{"series": "ZrO2 with 2n Ga on cation sites and n anion vacancies, in a cell of 32 formula units, as a (001) film at -2% strain", "what_changes": "the number n", "about": "These values are gathered from the members' own records, and the series may have further members that aren't given here. A pair of members is compared in the methods that have both. The methods disagree on it if two put it in opposite orders, each by more than any stated margin, and it's otherwise too close to tell if one is within that margin. Signs are counted likewise. A percentage is null where the mean size is within the margin. Agreement between methods doesn't show that they're right.", "quantities": [{"quantity": "the monoclinic (P2₁/c) phase's energy over that of the polar phase in the film's named orientation, in meV per formula unit", "methods_and_checks": ["DFT, from structures that the learned potential PET-MAD proposed. Each semilocal functional has its own relaxations, and any other method is a single point on those of r²SCAN+rVV10. A film is a bulk cell, strained from its own composition's stress-free polar phase. This phase takes its lowest orientation on that plane in r²SCAN+rVV10, while the polar one that it's set against isn't turned. The other methods mostly keep that orientation, which needn't be their lowest. The nearest checks against measurements follow, for r²SCAN+rVV10. The tetragonal phase's energy over the monoclinic's at 0 K, against the heats of that change in hot HfO2 and ZrO2: 28% too high on 2 values (mark 30%); the change is 98% off. This missed our marks. Whether the dopants with which one lab found a high remanent polarisation (Y, La, Sr, Ba, Nd, Sm and Er) favour polar over monoclinic HfO2, at 6.25%, more than those with a low one (Al, Ga, In, Mg, Co and Ni): 42 of 42 pairs go the right way. This met our marks. The order within either group wasn't tested. Which way HfO2's phases move with more Y, Sr, Ba, Mg or Ce, against experiment: 5 of 6 go the right way. This met our marks. The wrong one is Mg's."], "members": [{"member": "n = 0 (Zr32O64)", "r²SCAN+rVV10": -26.5, "r²SCAN": -41.6, "PBEsol": -42.6, "LDA": -28.9, "HSE06": -49.4, "RPA@r²SCAN": -27.8}, {"member": "n = 1 (Zr30Ga2O63)", "r²SCAN+rVV10": -21.2, "r²SCAN": -35.7, "PBEsol": -36.4, "LDA": -21.1, "HSE06": -45.1}, {"member": "n = 2 (Zr28Ga4O62)", "note": "No value, as the polar phase distorted past our own limits for counting it as that phase, or changed its variant."}], "agreement": {"margin": 2.0, "all methods": {"on_each_member's_sign": {"agree": 2, "disagree": 0}, "on_each_pair's_order": {"agree": 1, "disagree": 0}}, "r²SCAN against r²SCAN+rVV10": {"on_each_member's_sign": {"agree": 2, "disagree": 0}, "on_each_pair's_order": {"agree": 1, "disagree": 0}, "mean_difference": -14.8, "mean_absolute_difference_as_percent_of_the_mean_size": 62.1, "mean_absolute_difference_in_changes_between_members_as_percent_of_their_mean_size": 11.3}, "PBEsol against r²SCAN+rVV10": {"on_each_member's_sign": {"agree": 2, "disagree": 0}, "on_each_pair's_order": {"agree": 1, "disagree": 0}, "mean_difference": -15.7, "mean_absolute_difference_as_percent_of_the_mean_size": 65.6, "mean_absolute_difference_in_changes_between_members_as_percent_of_their_mean_size": 17.0}, "LDA against r²SCAN+rVV10": {"on_each_member's_sign": {"agree": 2, "disagree": 0}, "on_each_pair's_order": {"agree": 1, "disagree": 0}, "mean_difference": -1.15, "mean_absolute_difference_as_percent_of_the_mean_size": 5.2, "mean_absolute_difference_in_changes_between_members_as_percent_of_their_mean_size": 47.2}, "HSE06 against r²SCAN+rVV10": {"on_each_member's_sign": {"agree": 2, "disagree": 0}, "on_each_pair's_order": {"agree": 1, "disagree": 0}, "mean_difference": -23.4, "mean_absolute_difference_as_percent_of_the_mean_size": 98.1, "mean_absolute_difference_in_changes_between_members_as_percent_of_their_mean_size": 18.9}}}, {"quantity": "the tetragonal (P4₂/nmc) phase's energy over that of the polar phase in the film's named orientation, in meV per formula unit", "methods_and_checks": ["DFT, from structures that the learned potential PET-MAD proposed. Each semilocal functional has its own relaxations, and any other method is a single point on those of r²SCAN+rVV10. A film is a bulk cell, strained from its own composition's stress-free polar phase. This phase takes its lowest orientation on that plane in r²SCAN+rVV10, while the polar one that it's set against isn't turned. The other methods mostly keep that orientation, which needn't be their lowest. The nearest checks against measurements follow, for r²SCAN+rVV10. The tetragonal phase's energy over the monoclinic's at 0 K, against the heats of that change in hot HfO2 and ZrO2: 28% too high on 2 values (mark 30%); the change is 98% off. This missed our marks. Whether the dopants with which one lab found a high remanent polarisation (Y, La, Sr, Ba, Nd, Sm and Er) favour polar over monoclinic HfO2, at 6.25%, more than those with a low one (Al, Ga, In, Mg, Co and Ni): 42 of 42 pairs go the right way. This met our marks. The order within either group wasn't tested. Which way HfO2's phases move with more Y, Sr, Ba, Mg or Ce, against experiment: 5 of 6 go the right way. This met our marks. The wrong one is Mg's."], "members": [{"member": "n = 0 (Zr32O64)", "r²SCAN+rVV10": 18.0, "r²SCAN": 23.3, "PBEsol": 15.4, "LDA": -4.6, "HSE06": 22.2, "RPA@r²SCAN": 14.2}, {"member": "n = 1 (Zr30Ga2O63)", "r²SCAN+rVV10": -13.6, "r²SCAN": -7.6, "PBEsol": -14.0, "LDA": -33.5, "HSE06": -8.6}, {"member": "n = 2 (Zr28Ga4O62)", "note": "No value, as the polar phase distorted past our own limits for counting it as that phase, or changed its variant."}], "agreement": {"margin": 2.0, "all methods": {"on_each_member's_sign": {"agree": 1, "disagree": 1}, "on_each_pair's_order": {"agree": 1, "disagree": 0}}, "r²SCAN against r²SCAN+rVV10": {"on_each_member's_sign": {"agree": 2, "disagree": 0}, "on_each_pair's_order": {"agree": 1, "disagree": 0}, "mean_difference": 5.65, "mean_absolute_difference_as_percent_of_the_mean_size": 35.8, "mean_absolute_difference_in_changes_between_members_as_percent_of_their_mean_size": 2.2}, "PBEsol against r²SCAN+rVV10": {"on_each_member's_sign": {"agree": 2, "disagree": 0}, "on_each_pair's_order": {"agree": 1, "disagree": 0}, "mean_difference": -1.5, "mean_absolute_difference_as_percent_of_the_mean_size": 9.5, "mean_absolute_difference_in_changes_between_members_as_percent_of_their_mean_size": 7.0}, "LDA against r²SCAN+rVV10": {"on_each_member's_sign": {"agree": 1, "disagree": 1}, "on_each_pair's_order": {"agree": 1, "disagree": 0}, "mean_difference": -21.2, "mean_absolute_difference_as_percent_of_the_mean_size": 134.5, "mean_absolute_difference_in_changes_between_members_as_percent_of_their_mean_size": 8.5}, "HSE06 against r²SCAN+rVV10": {"on_each_member's_sign": {"agree": 2, "disagree": 0}, "on_each_pair's_order": {"agree": 1, "disagree": 0}, "mean_difference": 4.6, "mean_absolute_difference_as_percent_of_the_mean_size": 29.1, "mean_absolute_difference_in_changes_between_members_as_percent_of_their_mean_size": 2.5}}}, {"quantity": "the best-oriented polar phase's energy over that of the polar phase in the film's named orientation, in meV per formula unit", "methods_and_checks": ["DFT, from structures that the learned potential PET-MAD proposed. Each semilocal functional has its own relaxations, and any other method is a single point on those of r²SCAN+rVV10. A film is a bulk cell, strained from its own composition's stress-free polar phase. This phase takes its lowest orientation on that plane in r²SCAN+rVV10, while the polar one that it's set against isn't turned. The other methods mostly keep that orientation, which needn't be their lowest. The nearest checks against measurements follow, for r²SCAN+rVV10. The tetragonal phase's energy over the monoclinic's at 0 K, against the heats of that change in hot HfO2 and ZrO2: 28% too high on 2 values (mark 30%); the change is 98% off. This missed our marks. Whether the dopants with which one lab found a high remanent polarisation (Y, La, Sr, Ba, Nd, Sm and Er) favour polar over monoclinic HfO2, at 6.25%, more than those with a low one (Al, Ga, In, Mg, Co and Ni): 42 of 42 pairs go the right way. This met our marks. The order within either group wasn't tested. Which way HfO2's phases move with more Y, Sr, Ba, Mg or Ce, against experiment: 5 of 6 go the right way. This met our marks. The wrong one is Mg's."], "members": [{"member": "n = 0 (Zr32O64)", "r²SCAN+rVV10": -23.3, "r²SCAN": -21.9, "PBEsol": -22.2, "LDA": -24.1, "HSE06": -19.8, "RPA@r²SCAN": -14.3}, {"member": "n = 1 (Zr30Ga2O63)", "r²SCAN+rVV10": -19.9, "r²SCAN": -17.7, "PBEsol": -19.7, "LDA": -22.2, "HSE06": -18.7}, {"member": "n = 2 (Zr28Ga4O62)", "note": "No value, as the polar phase distorted past our own limits for counting it as that phase, or changed its variant."}], "agreement": {"margin": 2.0, "all methods": {"on_each_member's_sign": {"agree": 2, "disagree": 0}, "on_each_pair's_order": {"agree": 0, "disagree": 0, "too_close_to_tell": 1}}, "r²SCAN against r²SCAN+rVV10": {"on_each_member's_sign": {"agree": 2, "disagree": 0}, "on_each_pair's_order": {"agree": 1, "disagree": 0}, "mean_difference": 1.8, "mean_absolute_difference_as_percent_of_the_mean_size": 8.3, "mean_absolute_difference_in_changes_between_members_as_percent_of_their_mean_size": 23.5}, "PBEsol against r²SCAN+rVV10": {"on_each_member's_sign": {"agree": 2, "disagree": 0}, "on_each_pair's_order": {"agree": 1, "disagree": 0}, "mean_difference": 0.65, "mean_absolute_difference_as_percent_of_the_mean_size": 3.0, "mean_absolute_difference_in_changes_between_members_as_percent_of_their_mean_size": 26.5}, "LDA against r²SCAN+rVV10": {"on_each_member's_sign": {"agree": 2, "disagree": 0}, "on_each_pair's_order": {"agree": 0, "disagree": 0, "too_close_to_tell": 1}, "mean_difference": -1.55, "mean_absolute_difference_as_percent_of_the_mean_size": 7.2, "mean_absolute_difference_in_changes_between_members_as_percent_of_their_mean_size": 44.1}, "HSE06 against r²SCAN+rVV10": {"on_each_member's_sign": {"agree": 2, "disagree": 0}, "on_each_pair's_order": {"agree": 0, "disagree": 0, "too_close_to_tell": 1}, "mean_difference": 2.35, "mean_absolute_difference_as_percent_of_the_mean_size": 10.9, "mean_absolute_difference_in_changes_between_members_as_percent_of_their_mean_size": 67.6}}}, {"quantity": "the polar phase's gap, in eV", "methods_and_checks": ["DFT, from structures that the learned potential PET-MAD proposed. Each semilocal functional has its own relaxations, and any other method is a single point on those of r²SCAN+rVV10. A film is a bulk cell, strained from its own composition's stress-free polar phase. The gap counts a defect's level. The nearest checks against measurements follow. The HSE06 gap, against a film of Hf0.5Zr0.5O2: 6% too high on 1 value (mark 10%). This met our marks."], "members": [{"member": "n = 0 (Zr32O64)", "r²SCAN+rVV10": 4.37, "r²SCAN": 4.37, "PBEsol": 3.82, "LDA": 3.86, "HSE06": 5.49, "G₀W₀@r²SCAN": 5.78}, {"member": "n = 1 (Zr30Ga2O63)", "r²SCAN+rVV10": 4.12, "r²SCAN": 4.13, "PBEsol": 3.65, "LDA": 3.67, "HSE06": 5.24}, {"member": "n = 2 (Zr28Ga4O62)", "note": "No value, as the polar phase distorted past our own limits for counting it as that phase, or changed its variant."}], "agreement": {"margin": 0.03, "all methods": {"on_each_member's_sign": {"agree": 2, "disagree": 0}, "on_each_pair's_order": {"agree": 1, "disagree": 0}}, "r²SCAN against r²SCAN+rVV10": {"on_each_member's_sign": {"agree": 2, "disagree": 0}, "on_each_pair's_order": {"agree": 1, "disagree": 0}, "mean_difference": 0.005, "mean_absolute_difference_as_percent_of_the_mean_size": 0.1, "mean_absolute_difference_in_changes_between_members_as_percent_of_their_mean_size": 4.0}, "PBEsol against r²SCAN+rVV10": {"on_each_member's_sign": {"agree": 2, "disagree": 0}, "on_each_pair's_order": {"agree": 1, "disagree": 0}, "mean_difference": -0.51, "mean_absolute_difference_as_percent_of_the_mean_size": 12.0, "mean_absolute_difference_in_changes_between_members_as_percent_of_their_mean_size": 32.0}, "LDA against r²SCAN+rVV10": {"on_each_member's_sign": {"agree": 2, "disagree": 0}, "on_each_pair's_order": {"agree": 1, "disagree": 0}, "mean_difference": -0.48, "mean_absolute_difference_as_percent_of_the_mean_size": 11.3, "mean_absolute_difference_in_changes_between_members_as_percent_of_their_mean_size": 24.0}, "HSE06 against r²SCAN+rVV10": {"on_each_member's_sign": {"agree": 2, "disagree": 0}, "on_each_pair's_order": {"agree": 1, "disagree": 0}, "mean_difference": 1.12, "mean_absolute_difference_as_percent_of_the_mean_size": 26.4, "mean_absolute_difference_in_changes_between_members_as_percent_of_their_mean_size": 0.0}}}, {"quantity": "the barrier to uniform reversal by the tetragonal structure, in meV per formula unit", "methods_and_checks": ["DFT, from structures that the learned potential PET-MAD proposed. Each semilocal functional has its own relaxations, and any other method is a single point on those of r²SCAN+rVV10. A film is a bulk cell, strained from its own composition's stress-free polar phase. A barrier is its top over the starting state, so it leaves out the larger climb from any lower structure on the way. Barriers have no measured values. The nearest checks against measurements follow, for r²SCAN+rVV10. The steepest slope of a uniform reversal's energy against its polarisation, on the route where it's least, against the coercive fields along c of (111) HfO2 films with Ce, Y or Zr: 7.7 times as large on 5 values (mark 50%). This missed our marks. Films switch by nuclei and moving walls."], "members": [{"member": "n = 0 (Zr32O64)", "r²SCAN+rVV10": 46.6, "r²SCAN": 45.4, "PBEsol": 43.5, "LDA": 38.8, "HSE06": 42.7, "RPA@r²SCAN": 47.1}, {"member": "n = 1 (Zr30Ga2O63)", "r²SCAN+rVV10": 47.0, "r²SCAN": 44.8, "PBEsol": 43.4, "LDA": 45.2, "HSE06": 42.4}, {"member": "n = 2 (Zr28Ga4O62)", "note": "No value, as the polar phase distorted past our own limits for counting it as that phase, or changed its variant."}], "agreement": {"margin": 2.0, "all methods": {"on_each_member's_sign": {"agree": 2, "disagree": 0}, "on_each_pair's_order": {"agree": 0, "disagree": 0, "too_close_to_tell": 1}}, "r²SCAN against r²SCAN+rVV10": {"on_each_member's_sign": {"agree": 2, "disagree": 0}, "on_each_pair's_order": {"agree": 0, "disagree": 0, "too_close_to_tell": 1}, "mean_difference": -1.7, "mean_absolute_difference_as_percent_of_the_mean_size": 3.6, "mean_absolute_difference_in_changes_between_members_as_percent_of_their_mean_size": null}, "PBEsol against r²SCAN+rVV10": {"on_each_member's_sign": {"agree": 2, "disagree": 0}, "on_each_pair's_order": {"agree": 0, "disagree": 0, "too_close_to_tell": 1}, "mean_difference": -3.35, "mean_absolute_difference_as_percent_of_the_mean_size": 7.2, "mean_absolute_difference_in_changes_between_members_as_percent_of_their_mean_size": null}, "LDA against r²SCAN+rVV10": {"on_each_member's_sign": {"agree": 2, "disagree": 0}, "on_each_pair's_order": {"agree": 0, "disagree": 0, "too_close_to_tell": 1}, "mean_difference": -4.8, "mean_absolute_difference_as_percent_of_the_mean_size": 10.3, "mean_absolute_difference_in_changes_between_members_as_percent_of_their_mean_size": null}, "HSE06 against r²SCAN+rVV10": {"on_each_member's_sign": {"agree": 2, "disagree": 0}, "on_each_pair's_order": {"agree": 0, "disagree": 0, "too_close_to_tell": 1}, "mean_difference": -4.25, "mean_absolute_difference_as_percent_of_the_mean_size": 9.1, "mean_absolute_difference_in_changes_between_members_as_percent_of_their_mean_size": null}}}, {"quantity": "the barrier to uniform reversal across the cation planes, in meV per formula unit", "methods_and_checks": ["DFT, from structures that the learned potential PET-MAD proposed. Each semilocal functional has its own relaxations, and any other method is a single point on those of r²SCAN+rVV10. A film is a bulk cell, strained from its own composition's stress-free polar phase. A barrier is its top over the starting state, so it leaves out the larger climb from any lower structure on the way. Barriers have no measured values. The nearest checks against measurements follow, for r²SCAN+rVV10. The steepest slope of a uniform reversal's energy against its polarisation, on the route where it's least, against the coercive fields along c of (111) HfO2 films with Ce, Y or Zr: 7.7 times as large on 5 values (mark 50%). This missed our marks. Films switch by nuclei and moving walls."], "members": [{"member": "n = 0 (Zr32O64)", "note": "Its own record lists a doubt. In LDA the band across the cation planes settled on another way than in r²SCAN+rVV10, so its top (114.5 meV per formula unit) isn't counted as this route's barrier.", "r²SCAN+rVV10": 123.2, "r²SCAN": 132.4, "PBEsol": 130.0, "HSE06": 152.2, "RPA@r²SCAN": 143.8}, {"member": "n = 1 (Zr30Ga2O63)", "r²SCAN+rVV10": 107.4, "r²SCAN": 118.3, "PBEsol": 109.2, "LDA": 108.8, "HSE06": 136.4}, {"member": "n = 2 (Zr28Ga4O62)", "note": "No value, as the polar phase distorted past our own limits for counting it as that phase, or changed its variant."}], "agreement": {"margin": 2.0, "all methods": {"on_each_member's_sign": {"agree": 2, "disagree": 0}, "on_each_pair's_order": {"agree": 1, "disagree": 0}}, "r²SCAN against r²SCAN+rVV10": {"on_each_member's_sign": {"agree": 2, "disagree": 0}, "on_each_pair's_order": {"agree": 1, "disagree": 0}, "mean_difference": 10.0, "mean_absolute_difference_as_percent_of_the_mean_size": 8.7, "mean_absolute_difference_in_changes_between_members_as_percent_of_their_mean_size": 10.8}, "PBEsol against r²SCAN+rVV10": {"on_each_member's_sign": {"agree": 2, "disagree": 0}, "on_each_pair's_order": {"agree": 1, "disagree": 0}, "mean_difference": 4.3, "mean_absolute_difference_as_percent_of_the_mean_size": 3.7, "mean_absolute_difference_in_changes_between_members_as_percent_of_their_mean_size": 31.6}, "HSE06 against r²SCAN+rVV10": {"on_each_member's_sign": {"agree": 2, "disagree": 0}, "on_each_pair's_order": {"agree": 1, "disagree": 0}, "mean_difference": 29.0, "mean_absolute_difference_as_percent_of_the_mean_size": 25.2, "mean_absolute_difference_in_changes_between_members_as_percent_of_their_mean_size": 0.0}}}, {"quantity": "the barrier on the lowest free path found, in meV per formula unit", "methods_and_checks": ["DFT, from structures that the learned potential PET-MAD proposed. Each semilocal functional has its own relaxations, and any other method is a single point on those of r²SCAN+rVV10. A film is a bulk cell, strained from its own composition's stress-free polar phase. A barrier is its top over the starting state, so it leaves out the larger climb from any lower structure on the way. On a free path the rows of atoms needn't reverse in step, so its barrier depends on the cell's size. The main method is r²SCAN+rVV10. The other methods have only the saddle that is highest in the main one. Barriers have no measured values. The nearest checks against measurements follow, for r²SCAN+rVV10. The steepest slope of a uniform reversal's energy against its polarisation, on the route where it's least, against the coercive fields along c of (111) HfO2 films with Ce, Y or Zr: 7.7 times as large on 5 values (mark 50%). This missed our marks. Films switch by nuclei and moving walls."], "members": [{"member": "n = 0 (Zr32O64)", "note": "Its own record lists a doubt. In PET-MAD the free path passes through a structure 31 meV per formula unit below both polar states. The barrier that is given counts from the start, and the climb out of that structure is larger.", "r²SCAN+rVV10": 27.7, "r²SCAN": 27.8, "PBEsol": 25.8, "LDA": 29.5, "HSE06": 31.3}, {"member": "n = 1 (Zr30Ga2O63)", "note": "Its rows are in step at its top.", "r²SCAN+rVV10": 30.4, "r²SCAN": 28.4, "PBEsol": 29.4, "LDA": 32.6, "HSE06": 27.5}, {"member": "n = 2 (Zr28Ga4O62)", "note": "No value, as the polar phase distorted past our own limits for counting it as that phase, or changed its variant."}], "agreement": {"margin": 2.0, "all methods": {"on_each_member's_sign": {"agree": 2, "disagree": 0}, "on_each_pair's_order": {"agree": 0, "disagree": 1}}, "r²SCAN against r²SCAN+rVV10": {"on_each_member's_sign": {"agree": 2, "disagree": 0}, "on_each_pair's_order": {"agree": 0, "disagree": 0, "too_close_to_tell": 1}, "mean_difference": -0.95, "mean_absolute_difference_as_percent_of_the_mean_size": 3.6, "mean_absolute_difference_in_changes_between_members_as_percent_of_their_mean_size": 77.8}, "PBEsol against r²SCAN+rVV10": {"on_each_member's_sign": {"agree": 2, "disagree": 0}, "on_each_pair's_order": {"agree": 1, "disagree": 0}, "mean_difference": -1.45, "mean_absolute_difference_as_percent_of_the_mean_size": 5.0, "mean_absolute_difference_in_changes_between_members_as_percent_of_their_mean_size": 33.3}, "LDA against r²SCAN+rVV10": {"on_each_member's_sign": {"agree": 2, "disagree": 0}, "on_each_pair's_order": {"agree": 1, "disagree": 0}, "mean_difference": 2.0, "mean_absolute_difference_as_percent_of_the_mean_size": 6.9, "mean_absolute_difference_in_changes_between_members_as_percent_of_their_mean_size": 14.8}, "HSE06 against r²SCAN+rVV10": {"on_each_member's_sign": {"agree": 2, "disagree": 0}, "on_each_pair's_order": {"agree": 0, "disagree": 1}, "mean_difference": 0.35, "mean_absolute_difference_as_percent_of_the_mean_size": 11.2, "mean_absolute_difference_in_changes_between_members_as_percent_of_their_mean_size": 240.7}}}, {"quantity": "the polarisation that reverses by the tetragonal structure, in μC/cm²", "methods_and_checks": ["DFT, from structures that the learned potential PET-MAD proposed. Each semilocal functional has its own relaxations, and any other method is a single point on those of r²SCAN+rVV10. A film is a bulk cell, strained from its own composition's stress-free polar phase. The nearest checks against measurements follow, for r²SCAN+rVV10. The polarisation by the tetragonal route, against spontaneous ones inferred from Y-doped HfO2 films: 12% off on 3 values (mark 20%). This met our marks. That polarisation, against √3 times the remanent one of (111) HfO2 films with Ce, Y or Zr: 2.1 times as large on 5 values (mark 20%); the changes are 46% off; 2 of 2 go the right way. This missed our marks. A remanent value counts only the part of a film that is polar and switches."], "members": [{"member": "n = 0 (Zr32O64)", "r²SCAN+rVV10": 60.7, "r²SCAN": 59.1, "PBEsol": 61.0, "LDA": 62.0}, {"member": "n = 1 (Zr30Ga2O63)", "r²SCAN+rVV10": 51.2, "r²SCAN": 49.9, "PBEsol": 51.9, "LDA": 51.7}, {"member": "n = 2 (Zr28Ga4O62)", "note": "No value, as the polar phase distorted past our own limits for counting it as that phase, or changed its variant."}], "agreement": {"margin": 0.3, "all methods": {"on_each_member's_sign": {"agree": 2, "disagree": 0}, "on_each_pair's_order": {"agree": 1, "disagree": 0}}, "r²SCAN against r²SCAN+rVV10": {"on_each_member's_sign": {"agree": 2, "disagree": 0}, "on_each_pair's_order": {"agree": 1, "disagree": 0}, "mean_difference": -1.45, "mean_absolute_difference_as_percent_of_the_mean_size": 2.6, "mean_absolute_difference_in_changes_between_members_as_percent_of_their_mean_size": 3.2}, "PBEsol against r²SCAN+rVV10": {"on_each_member's_sign": {"agree": 2, "disagree": 0}, "on_each_pair's_order": {"agree": 1, "disagree": 0}, "mean_difference": 0.5, "mean_absolute_difference_as_percent_of_the_mean_size": 0.9, "mean_absolute_difference_in_changes_between_members_as_percent_of_their_mean_size": 4.2}, "LDA against r²SCAN+rVV10": {"on_each_member's_sign": {"agree": 2, "disagree": 0}, "on_each_pair's_order": {"agree": 1, "disagree": 0}, "mean_difference": 0.9, "mean_absolute_difference_as_percent_of_the_mean_size": 1.6, "mean_absolute_difference_in_changes_between_members_as_percent_of_their_mean_size": 8.4}}}, {"quantity": "the polarisation that reverses across the cation planes, in μC/cm²", "methods_and_checks": ["DFT, from structures that the learned potential PET-MAD proposed. Each semilocal functional has its own relaxations, and any other method is a single point on those of r²SCAN+rVV10. A film is a bulk cell, strained from its own composition's stress-free polar phase. The nearest checks against measurements follow, for r²SCAN+rVV10. The polarisation by the tetragonal route, against spontaneous ones inferred from Y-doped HfO2 films: 12% off on 3 values (mark 20%). This met our marks. That polarisation, against √3 times the remanent one of (111) HfO2 films with Ce, Y or Zr: 2.1 times as large on 5 values (mark 20%); the changes are 46% off; 2 of 2 go the right way. This missed our marks. A remanent value counts only the part of a film that is polar and switches."], "members": [{"member": "n = 0 (Zr32O64)", "r²SCAN+rVV10": 64.4, "r²SCAN": 65.3, "PBEsol": 64.7, "LDA": 65.6}, {"member": "n = 1 (Zr30Ga2O63)", "r²SCAN+rVV10": 70.0, "r²SCAN": 70.7, "PBEsol": 69.8, "LDA": 72.1}, {"member": "n = 2 (Zr28Ga4O62)", "note": "No value, as the polar phase distorted past our own limits for counting it as that phase, or changed its variant."}], "agreement": {"margin": 0.3, "all methods": {"on_each_member's_sign": {"agree": 2, "disagree": 0}, "on_each_pair's_order": {"agree": 1, "disagree": 0}}, "r²SCAN against r²SCAN+rVV10": {"on_each_member's_sign": {"agree": 2, "disagree": 0}, "on_each_pair's_order": {"agree": 1, "disagree": 0}, "mean_difference": 0.8, "mean_absolute_difference_as_percent_of_the_mean_size": 1.2, "mean_absolute_difference_in_changes_between_members_as_percent_of_their_mean_size": 3.6}, "PBEsol against r²SCAN+rVV10": {"on_each_member's_sign": {"agree": 2, "disagree": 0}, "on_each_pair's_order": {"agree": 1, "disagree": 0}, "mean_difference": 0.05, "mean_absolute_difference_as_percent_of_the_mean_size": 0.4, "mean_absolute_difference_in_changes_between_members_as_percent_of_their_mean_size": 8.9}, "LDA against r²SCAN+rVV10": {"on_each_member's_sign": {"agree": 2, "disagree": 0}, "on_each_pair's_order": {"agree": 1, "disagree": 0}, "mean_difference": 1.65, "mean_absolute_difference_as_percent_of_the_mean_size": 2.5, "mean_absolute_difference_in_changes_between_members_as_percent_of_their_mean_size": 16.1}}}]}